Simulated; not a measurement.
{"formula": "CsPbMnCl6", "space_group": "P1", "property": "effective masses", "method": {"name": "r²SCAN+U+rVV10 without spin–orbit coupling or phonons, as the bare bands' conductivity masses, averaged over each edge's carriers at 300 K", "program": "The DFT code and BoltzTraP2 26.3.1", "known_error": "We have no test on magnets, whose masses depend strongly on the functional and the U."}, "notes": ["A carrier's mass is the harmonic mean over directions.", "The distance to the next band is the least at one k-point, among the states within 0.1 eV of the edge.", "A density-of-states mass is that of one band with both spins which would hold as many carriers.", "The moments are held in their order, which a real crystal may have lost at 300 K. Another order, even of nearly the same energy, can halve or double a heavy mass.", "Values are capped at 50 mₑ. A heavier mass is only rough, and the interpolation's noise can make it far too light.", "These masses can depend strongly on the U, and with the same U two codes differed by a quarter in one of our tests. Real carriers in such a crystal may hop as small polarons, which are left out.", "Coordinates of k are in the reciprocal axes of the conventional cell.", "The remaining notes are on the crystal's structure and ground state.", "In our tests on five chlorides and bromides, the gap in r²SCAN with a U was up to 1.5 eV too narrow.", "r²SCAN+U+rVV10 can choose the wrong magnetic order, or give one to a crystal that really has none.", "With a U, an order of the d orbitals can distort a crystal far more than it really does."], "caution": "Some of these results are doubtful; see the notes after them.", "structure": {"cell": {"a": 5.955, "b": 6.798, "c": 7.047, "alpha": 61.98, "beta": 87.97, "gamma": 88.52}, "sites": [["Cs", "1a", 0, 0, 0], ["Pb", "1a", 0.596, 0.3633, 0.3481], ["Mn", "1a", 0.6949, 0.6662, 0.6512], ["Cl", "1a", 0.448, 0.8457, 0.7661], ["Cl", "1a", 0.4869, 0.3455, 0.7998], ["Cl", "1a", 0.4955, 0.7923, 0.2889], ["Cl", "1a", 0.9101, 0.4983, 0.0195], ["Cl", "1a", 0.9198, 0.9781, 0.5039], ["Cl", "1a", 0.9512, 0.4873, 0.5163]], "relaxed_in": "r²SCAN+U+rVV10 (U = 1.7 eV on Mn)", "starting_structure": "a calculated one from the Alexandria database"}, "values": {"electron_mass_mₑ": 2.7, "electron_masses_by_direction_mₑ": {"along b": 1.1, "at 4° from a": 7.3, "at 4° from the normal to the ab plane": 19}, "electron_density_of_states_mass_mₑ": 3.0, "effective_density_of_conduction_states_at_300_K_per_cm3": 1.3e+20, "conduction_bottom_at": "near k = (0.49, 0.5, 0.2)", "distance_to_the_next_conduction_band_of_its_spin_eV": 3.0, "distance_to_the_conduction_bottom_of_the_other_spin_eV": 2.42, "hole_mass_mₑ": 2.8, "hole_masses_by_direction_mₑ": {"at 9° from the normal to the ab plane": 1.0, "at 9° from b": 9.2, "normal to the bc plane": "over 50"}, "hole_density_of_states_mass_mₑ": 4.6, "effective_density_of_valence_states_at_300_K_per_cm3": 2.5e+20, "valence_top_at": "Γ", "distance_to_the_next_valence_band_of_its_spin_eV": 0.39, "distance_to_the_valence_top_of_the_other_spin_eV": 0.5}, "ground_state": {"method": "r²SCAN+U+rVV10", "program": "dft", "energy_above_hull_meV_per_atom": 46, "magnetic_order": "ferromagnetic", "kind_of_order_is_decided_in_this_method": false}, "notes_on_the_results": {"notes": ["Holes, whose edge lies at Γ: 1.04 mₑ at 9° from the normal to the ab plane, 9.25 at 9° from b and 190 normal to the bc plane, with a harmonic mean of 2.80. Their density-of-states mass, that of one band with both spins which would hold as many carriers as all their valleys do, is 4.60 mₑ. At the edge's own wavevector, the next band of its spin lies 0.48 eV lower. Among the states within 0.1 eV of the edge, that vertical distance falls to about 0.39 eV. The other spin's edge lies about 0.50 eV lower.", "The gap of these bands, 0.80 eV, is well under HSE06's, 1.89, but HSE06 can overstate the gaps of such compounds, so either may be the nearer.", "The remaining notes are on the crystal's structure and ground state.", "The crystal's relaxation began in space group C2 with 9 atoms in the primitive cell, and didn't keep that symmetry.", "The magnetic order is undecided, since an order that lay near or below parallel spins in rougher runs has no final run on this structure."]}, "run_times": {"this_property": ["r²SCAN+U+rVV10 single point with band energies, 6 runs (9 atoms, 180 k-points, spin-polarised): from 17 s (bands at 1 k-point) to 68 s (bands at 293 k-points) on 16 vCPUs, summing to 4.0 min.", "BoltzTraP2, band interpolation and Boltzmann transport (9 atoms, 3 bands, 634 irreducible k-points): 12 s on 4 vCPUs (AMD EPYC).", "Together these used 65 vCPU-minutes."]}}